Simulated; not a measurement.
{"formula": "Cr2RhWO8", "space_group": "Cmmm", "property": "magnetocrystalline anisotropy and orbital moments", "method": {"name": "r²SCAN with spin–orbit coupling, by second variation with a local stand-in for r²SCAN's exchange–correlation kernel in the spins' response", "program": "dft", "known_error": "Our tests hardly cover such a crystal, and so don't give its error."}, "notes": ["Orbital moments are means over a site's atoms, within atomic spheres, in second variation, and positive where parallel to the atom's spin.", "With so heavy an element, second variation can be a third off a self-consistent result.", "With 4d and 5d ions we have set three insulators against measurements, whose sizes are uncertain by a factor of two or three. For SrRu₂O₆ and NaOsO₃ r²SCAN gave the measured easy axis, but a smaller size, by up to about five times, or fifteen with canting left out. For (NH₄)₂ReF₆, with rubidium standing in for its ammonium, it gave about twice the size that a powder's susceptibility suggests, and the other sign.", "The finest k-mesh has 432 points, with 141 empty bands and a smearing of 0.05 eV.", "The anisotropy is for 0 K, and includes the dipolar energy. We haven't tested the orbital moments against measurements.", "An element's sites are numbered as they come in the structure.", "The remaining notes are on the crystal's structure and ground state.", "In our tests on oxides, the gap in r²SCAN with a U missed measured ones by 0.5 eV on average, and was about as often too wide as too narrow.", "r²SCAN+U can choose the wrong magnetic order, or give one to a crystal that really has none."], "caution": "Some of these results are doubtful; see the notes after them.", "structure": {"cell": {"a": 6.374, "b": 6.55, "c": 5.967}, "sites": [["Cr", "4k", 0, 0, 0.2453], ["Rh", "2b", 0.5, 0, 0], ["W", "2c", 0.5, 0, 0.5], ["O", "4g", 0.1947, 0, 0], ["O", "4h", 0.199, 0, 0.5], ["O", "8n", 0, 0.3022, 0.2636]], "relaxed_in": "r²SCAN+U (U = 1 eV on Cr and 3 eV on W)", "starting_structure": "a calculated one from the Alexandria database"}, "values": {"anisotropy_constant_MJ_per_m3": 0.56, "anisotropy_energy_meV_per_magnetic_atom": 0.22, "easy_axis": "c", "hard_axis": "a", "direction_is_clear_of_the_known_error": null, "orbital_moments_μB": {"spins along c": {"Cr": -0.034, "Rh": 0.019, "O1": 0.006}, "spins along b": {"Cr": -0.026, "Rh": -0.014, "O1": 0.0}}}, "ground_state": {"method": "r²SCAN+U", "program": "dft", "energy_above_hull_meV_per_atom": 23, "magnetic_order": "antiferromagnetic"}, "notes_on_the_results": {"notes": ["In the calculated order, spins are parallel out to 3.04 Å, and opposed in all of the Cr–Cr pairs at 4.57 Å and in all at 5.43 Å. The real crystal's pattern can be another.", "These values may be far off, even in sign, since it is an insulator whose Rh has 3 of one spin's d orbitals, and 2 of the other's, over 80% full.", "Spin–orbit coupling is added to the collinear state by second variation. In r²SCAN the spin moments within atomic spheres are Cr ±2.21, Rh ±0.25, O1 ±0.13 μB. This calculation leaves out the U, so its moments and gap differ from the ground state's. Without spin–orbit coupling, and on a rough k-mesh, the gap is about 0.4 eV.", "The easiest direction comes out as c. Spins along b cost 0.216 meV per magnetic atom more, and along a, the hardest, 0.263. The barrier between the first two is K = 0.56 MJ/m³. In our tests on insulators semilocal functionals have missed by as much as this K, so which direction is easiest is in some doubt.", "In meV per magnetic atom, the energy along b less that along c is made of +0.185 from spin–orbit coupling in second variation and +0.031 from the dipolar fields of every atom's moment, an anion's too (without a sample's shape). Half the change in each element's spin–orbit energy is Cr +0.037, Rh +0.153, W −0.011, O −0.003. That splits what two elements cause together equally between them, and would add up to the first part if second order were exact."]}, "run_times": {"this_property": ["r²SCAN single point with force-theorem magnetic anisotropy, 2 runs (24 atoms, 54 k-points, spin-polarised): 32 s and 74 s (432-point k-mesh for the non-self-consistent bands) on 16 vCPUs (AMD EPYC).", "pymatgen, Ewald sums of magnetic dipoles: 1 s on 4 vCPUs (AMD EPYC).", "Together these used 28 vCPU-minutes."]}}